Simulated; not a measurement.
{"formula": "Ca8Bi5P", "space_group": "I-4", "property": "relaxed structure and formation energy", "method": {"name": "r²SCAN+rVV10", "program": "our DFT code"}, "notes": ["A learned potential took the relaxation's first steps, and DFT finished it. No distortion of lower symmetry was looked for, except any that an order of spins or orbitals brings, so the crystal may be unstable against one.", "The hull is built from a list of measured and predicted phases of these elements, in the same method. Most of those were relaxed by a learned potential and then loosely by DFT, which in a few left the potential's cell as it was.", "Without spin–orbit coupling, which lowers free atoms of Tl, Pb, Bi and Po, the cohesive energy is too high.", "The states at the Fermi level are averaged over about 0.1 eV.", "A label such as Ca1 counts that element's sites, in the structure's order.", "The formation energy is relative to fcc Ca, rhombohedral Bi and black P (measured enthalpies usually start from red P or else from white P, which lies higher).", "Our list of phases has no other structure of this formula, so none was compared."], "caution": "Some of these results are doubtful; see the notes after them.", "structure": {"cell": {"a": 9.409, "c": 9.526}, "sites": [["Ca", "8g", 0.0694, 0.197, 0.3023], ["Ca", "8g", 0.074, 0.3307, 0.9612], ["Bi", "2a", 0, 0, 0], ["Bi", "8g", 0.1216, 0.2521, 0.6316], ["P", "2c", 0, 0.5, 0.25]], "relaxed_in": "r²SCAN+rVV10", "before_relaxation": {"source": "a calculated one from the Alexandria database", "space_group": "I-4", "cell": {"a": 9.498, "c": 9.654}, "sites": [["Ca", "8g", 0.0685, 0.1995, 0.3029], ["Ca", "8g", 0.0743, 0.3304, 0.9614], ["Bi", "2a", 0, 0, 0], ["Bi", "8g", 0.1212, 0.2526, 0.6321], ["P", "2c", 0, 0.5, 0.25]]}}, "values": {"formation_energy_eV_per_atom": -1.059, "energy_above_hull_meV_per_atom": 35, "cohesive_energy_eV_per_atom": 3.49, "band_gap_eV": 0.0, "states_at_fermi_level_per_eV_per_atom": 0.6, "unenhanced_sommerfeld_coefficient_mJ_per_K2_per_mol_of_atoms": 1.42, "density_g_per_cm3": 5.5, "volume_Å3_per_atom": 30.12, "magnetic_order": "none", "formation_energy_with_spin_orbit_eV_per_atom": -1.071, "band_gap_with_spin_orbit_eV": 0.0, "states_at_fermi_level_with_spin_orbit_per_eV_per_atom": 0.34, "dimensions_of_bonding": 3, "is_polar": false, "nearest_neighbours_Å": {"Ca–P": 2.97, "Ca–Bi": 3.17}, "neighbours": {"Ca1": "1 P at 2.97 Å, 5 Bi at 3.17 to 3.51 Å and 2 Ca at 3.49 and 3.69 Å", "Ca2": "5 Bi at 3.19 to 3.38 Å, 1 P at 3.25 Å and 3 Ca (1 at 3.48, 1 at 3.49 and 1 at 3.69 Å)", "Bi1": "8 Ca (4 at 3.21 and 4 at 3.49 Å)", "Bi2": "8 Ca at 3.17 to 3.51 Å", "P": "8 Ca (4 at 2.97 and 4 at 3.25 Å)"}, "lowest_mixture_of_other_formulas": [{"formula": "Ca5Bi4", "space_group": "Cmce", "share_of_atoms": 0.643, "formation_energy_eV_per_atom": -1.022, "structure_is_from": "our own calculations"}, {"formula": "Ca3BiP", "space_group": "Pnma", "share_of_atoms": 0.357, "formation_energy_eV_per_atom": -1.223, "structure_is_from": "OQMD"}], "energy_above_that_mixture_meV_per_atom": 35}, "notes_on_the_results": {"notes": ["The values with spin–orbit coupling rest on a further run, with no atom moved. All the others leave it out. In our tests on six compounds, our DFT code and VASP differed by 0.01 eV per atom on average in the coupling's effect on the formation energy. The coupling's change in the states at the Fermi level is only rough, above all near a band's edge, since its tetrahedra aren't corrected for the bands' curvature.", "No lower state came from starting with parallel or opposed spins.", "Its Fermi level lies about 0.7 eV below a gap of about 1.2 eV, with 2 holes between them for every 14 atoms.", "Spin–orbit coupling's change in the states at the Fermi level is so large that it may come from a sharp peak in the density of states, and is then unreliable."], "on_the_method": {"known_error": "On compounds with a large volume per atom in our tests, it missed measured formation enthalpies by 0.06 eV per atom and volumes by 1.7% on average. Its competing phases and elements may have used any of our builds. Put on one zero, their energies agreed within 0.13 meV per atom in nine of ten, but about one magnetic run in fifty ended in another state."}}, "run_times": {"relaxation_and_ground_state": ["The learned potential PET-MAD, first guess at the structure, which DFT may not use (14 atoms): 14 s on 4 vCPUs (AMD EPYC).", "Our DFT code, r²SCAN+rVV10 single point, 2 runs (14 atoms): 17 s (72 k-points, light settings) and 24 s (3×3×3 k-mesh, spin-polarised) on 4 vCPUs (AMD EPYC).", "Our DFT code, r²SCAN+rVV10 single point, 9 runs: from 10 s to 31 s (both of those: 14 atoms, 72 k-points, spin-polarised, light settings) on 16 vCPUs (AMD EPYC), summing to 2.9 min.", "Our DFT code, r²SCAN+rVV10 relaxation (14 atoms, 96 k-points, 4 steps): 15 s on 16 vCPUs (AMD EPYC).", "Our DFT code, r²SCAN+rVV10 single point with band energies (14 atoms, 108 k-points, bands at 89 k-points): 24 s on 16 vCPUs (AMD EPYC).", "Our DFT code, r²SCAN+rVV10 single point with density of states (14 atoms, 45 k-points, 360-point k-mesh for the density of states): 19 s on 16 vCPUs (AMD EPYC).", "Our DFT code, r²SCAN+rVV10+SOC single point with density of states (14 atoms, 45 k-points, 360-point k-mesh for the density of states): 56 s on 16 vCPUs (AMD EPYC).", "Together these used 80 vCPU-minutes."]}}